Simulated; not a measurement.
{"formula": "LaAg2Sn2", "space_group": "P2_1/m", "property": "Mössbauer parameters", "of": {"nucleus": "119Sn"}, "method": {"name": "r²SCAN", "program": "dft", "known_error": "In our tests its isomer shifts missed 27 measured ones by 0.12 mm/s on average, and its splittings were typically a quarter off, and too large for tin(II)."}, "notes": ["The parameters are for atoms at rest. Velocities are for the γ ray of 23.87 keV. The splitting has the sign of eQVzz, for the excited level's tabulated quadrupole moment Q of −132 mb (Stone, IAEA, INDC(NDS)-0833, 2021). A site's number counts its element's sites in the structure's order.", "The isomer shift is against CaSnO₃ or SnO₂, from the density at the nucleus by a straight line that is fitted to the measured shifts of 27 sites. How well it ranks similar crystals hasn't been tested.", "Spin–orbit coupling is left out, which can move the gradients at and beside Sn. In our tests it moved some heavy elements' by next to nothing, and Bi's in Bi₂Se₃ by over half."], "caution": "The crystal's structure or ground state is in some doubt; see the notes after the results.", "values": {"sites": {"Sn1": {"isomer_shift_mm_per_s": 1.75, "quadrupole_splitting_mm_per_s": -0.2, "Vzz_1e21_V_per_m2": 2.4, "asymmetry": 0.15, "Vzz_axis": "at 14° to its shortest bond (to Ag)"}, "Sn2": {"isomer_shift_mm_per_s": 2.12, "quadrupole_splitting_mm_per_s": 1.39, "Vzz_1e21_V_per_m2": -16.8, "asymmetry": 0.04, "Vzz_axis": "at 43° to its shortest bond (to Ag)"}}, "mean_isomer_shift_mm_per_s": 1.93}, "structure": {"cell": {"a": 4.617, "b": 4.587, "c": 11.653, "beta": 91.05}, "sites": [["La", "2e", 0.2389, 0.25, 0.2592], ["Ag", "2e", 0.2799, 0.25, 0.8609], ["Ag", "2e", 0.743, 0.25, 0.5006], ["Sn", "2e", 0.2495, 0.25, 0.6333], ["Sn", "2e", 0.7722, 0.25, -0.0004]], "relaxed_in": "r²SCAN", "starting_structure": "a calculated one from the Open Quantum Materials Database"}, "ground_state": {"method": "r²SCAN", "program": "dft", "energy_above_hull_meV_per_atom": 25, "magnetic_order": "none"}, "notes_on_the_results": {"notes": ["By Löwdin's projections, Sn1's valence shell holds 1.47 s and 3.34 p electrons, of which the p orbital along the axis of Vzz holds 1.10 electrons, and the two across it 1.12 each on average; Sn2's valence shell holds 1.53 s and 2.94 p electrons, of which the p orbital along the axis of Vzz holds 1.17 electrons, and the two across it 0.89 each on average. These counts move charge from anions to cations, so they compare only between sites with like neighbours, and to about 0.03 electron. In our tests such counts followed large changes of a gradient, but not always those of about 10%. In a few test crystals an s electron was worth about +3.6 mm/s of shift, and a p electron −0.4.", "The remaining notes are on the crystal's structure and ground state.", "Another structure of this formula, one built by analogy with a form of LaAg₂Ge₂, in space group I4/mmm, lies 25 meV per atom below the crystal."]}, "run_times": {"this_property": ["r²SCAN single point with electric field gradients, 2 runs (10 atoms): 63 s (756 k-points) and 79 s (1,560 k-points) on 16 vCPUs (Intel Xeon).", "r²SCAN single point (10 atoms, 384 k-points): 39 s on 16 vCPUs (Intel Xeon).", "Together these used 48 vCPU-minutes."]}}